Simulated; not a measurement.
{"formula": "Pt4InB", "space_group": "C2/c", "property": "orbital make-up of the electronic states", "method": {"name": "r²SCAN, with Löwdin's projections of the states", "program": "our DFT code", "known_error": "In our tests on 61 crystals, our DFT code and VASP agreed within 0.05 eV on a centre and 1 point on a share nine times in ten, but another choice of orbitals often changes a share by 10 to 60% of itself, and typically moves a centre by 0.1 eV, or by 0.3 for an early metal's d and 0.7 for a metal's p."}, "notes": ["Our DFT code projects the states on free atoms' orbitals, made orthogonal by Löwdin's method, and our own script averages over energy, so counts and shares are approximate.", "A shell's centre is the mean energy of the middle 80% of its filled states, over all its element's atoms, and its marks are the means around their 10% and 90% points. Its count includes its share of the bonds, so a formally empty shell has one too.", "Energies are from the Fermi level, and states are counted down to −12 eV, or −17 for In 5s, In 5p and B 2p. A shell may have gaps between its marks, so its centre is a mean and needn't be a level. Weight in a distant band can pull a mark far out, and the centre too.", "Densities of states are of both spins, and are converged to about 5%, except beside narrow peaks and in dips. Those at the Fermi level are averaged over about 0.1 eV, so beside a steep edge they take in its tail.", "The rest of the states lies in shells that aren't named, such as most elements' outer s, or in no orbital, as between the atoms. Most metals' empty p shells aren't projected on, so their neighbours' counts and shares take in part of that weight.", "These states are calculated without spin–orbit coupling, which would split In 5p and Pt 5d."], "values": {"filled_shells": {"Pt 5d": {"electrons_per_atom": 9.0, "centre_eV": -3.42, "lower_mark_eV": -6.1, "upper_mark_eV": -1.3}, "In 5s": {"electrons_per_atom": 1.1, "centre_eV": -6.85, "lower_mark_eV": -8.9, "upper_mark_eV": -2.1}, "In 5p": {"electrons_per_atom": 2.1, "centre_eV": -4.37, "lower_mark_eV": -7.8, "upper_mark_eV": -1.1}, "B 2p": {"electrons_per_atom": 2.5, "centre_eV": -5.71, "lower_mark_eV": -7.7, "upper_mark_eV": -1.8}}, "states_at_the_fermi_level_per_eV_per_atom": 0.34, "mean_states_per_eV_per_atom_in_ranges_from_the_fermi_level": {"−1.5 to 0 eV": 0.65, "−0.3 to 0 eV": 0.34, "0 to 0.3 eV": 0.35, "0 to 1.5 eV": 0.29}, "shares_at_the_fermi_level_percent": {"Pt 5d": 58, "In 5p": 11, "B 2p": 8, "In 5s": 4, "the rest": 18}, "states_at_the_fermi_level_per_eV_per_atom_of_its_element": {"Pt 5d": 0.3, "In 5s": 0.084, "In 5p": 0.23, "B 2p": 0.17}}, "structure": {"cell": {"a": 13.221, "b": 4.722, "c": 6.017, "beta": 105.23}, "sites": [["Pt", "8f", 0.0912, 0.1157, 0.9408], ["Pt", "8f", 0.1987, 0.3841, 0.6486], ["In", "4e", 0, 0.3852, 0.25], ["B", "4c", 0.25, 0.25, 0]], "relaxed_in": "r²SCAN", "starting_structure": "a calculated one from the Alexandria database"}, "ground_state": {"method": "r²SCAN", "program": "our DFT code", "energy_above_hull_meV_per_atom": 78, "magnetic_order": "none"}, "notes_on_the_results": {"notes": ["Within 1.5 eV of the Fermi level the density of states, per eV and atom and averaged over about 0.1 eV, is highest (1.16) at the lower end of that range. Within 1.5 eV of the Fermi level it is lowest (0.20) at +1.45 eV."]}, "run_times": {"this_property": ["Our DFT code, r²SCAN single point with density of states (12 atoms, 384 k-points, 2,700-point k-mesh for the density of states): 2.2 min on 16 vCPUs (Intel Xeon)."]}}